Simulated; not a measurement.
{"material": "amorphous Ga₄₅In₃₀Zn₂₅ oxide", "family": "amorphous oxide semiconductors", "design": {"base": "Ga", "second": "In", "second_percent": 30, "third": "Zn", "third_percent": 25, "fourth": null, "fourth_percent": 0}, "nominal_atomic_percent": {"Ga": 18.95, "In": 12.63, "O": 57.89, "Zn": 10.53}, "method": "One cell of this glass, which learned potentials quenched from the melt and DFT then relaxed. One cell's values scatter about the glass's. Springs kept the hot anions from pairing. So fast a quench leaves more disorder than a real glass has, and the composition may really crystallise or unmix. VASP then calculated the cells in r²SCAN+rVV10 at one k-point, without spin. A cell counts as relaxed if no force is over 0.15 eV/Å. A learned potential proposes how the ions follow a strain or a field, and directions in which it slides are pinned. That can leave one cell's modulus a fifth too high. The moduli are Voigt's averages, an upper bound. Neighbours are counted within 1.32 times the cation's usual distance to its three nearest anions, and their means are over the cations. The mean bond length averages each kind of bond's median. The formation energy is from the elements' crystals and molecules, whose runs had their own cutoff and k-meshes, with no correction. The electrons' responses are plain r²SCAN's. ε∞ is from our DFT code, by perturbation theory on a 3×3×3 mesh, with the cells as VASP had relaxed them. The ions' part of κ is VASP's, with Born charges from a finite field at one k-point. The spectrum is VASP's, of independent electrons on a 3×3×3 mesh, with the empty bands raised by HSE06's shift. Tauc's line is fitted where α is 30,000 to 200,000 per cm, and no gap is given where it ends well below the cells' lowest transitions. The index is at 633 nm, from our DFT code's ε∞, with that spectrum's dispersion.", "check_against_measurements": {"summary": "Against measurements on dense films and bulk glasses of oxides and oxynitrides, this method's mean error, and its root-mean-square error in a change, were: density 1% low and 5% (45 cases); Young's modulus 18% low and 21% (29 cases); index 1% high and 3% (34 cases); dielectric constant κ 3% low and 37% (76 cases); Tauc gap 13% low and 23% (31 cases, and 1 with no value). Over amorphous materials of all sorts, they were 1% high and 2% for 50 bond lengths, and 1% high and 13% for 53 coordination numbers. No formation energy or thermal conductivity was compared. Those cases had ε∞ from VASP's finite field at one k-point, so the index and κ with our DFT code's ε∞ haven't been compared with measurements.", "properties": {"density": {"bar": "met", "least_change_taken_as_resolved": "12%"}, "Young's modulus": {"bar": "missed, with an error in a change of 21% (23% among films), against a bar of 11% and 64% for predicting no change", "least_change_taken_as_resolved": "26%"}, "refractive index": {"bar": "missed, with an error in a change of 4.1% among films, against a bar of 3.5% and 19% for predicting no change", "least_change_taken_as_resolved": "7%"}, "dielectric constant κ": {"bar": "missed, with an error in a change of 37% (45% among films), against a bar of 15% and 90% for predicting no change", "least_change_taken_as_resolved": "57%"}, "mean bond length": {"bar": "missed, with an error in a change of 2.7% among films, against a bar of 2% and 22% for predicting no change", "least_change_taken_as_resolved": "4%"}, "mean coordination number": {"bar": "missed, with an error in a change of 13% (15% among films), against a bar of 10% and 69% for predicting no change", "least_change_taken_as_resolved": "17%"}}}, "atoms_in_the_cell": {"Ga": 20, "In": 12, "O": 59, "Zn": 11}, "density_g_per_cm3": 5.933, "youngs_modulus_gpa": 117.316, "mean_coordination": 4.977, "mean_bond_length_angstrom": 2.018, "formation_energy_ev_per_atom": -1.844, "static_dielectric_constant": 14.066, "refractive_index": 2.054, "bulk_modulus_gpa": 102.418, "shear_modulus_gpa": 44.808, "electronic_dielectric_constant": 4.038, "hse06_gap_between_levels_at_gamma_ev": 2.616, "failures": [], "structure_from_the_learned_potential": {"cubic_cell_side_angstrom": 10.797, "positions_angstrom": {"Ga": [[2.871, 10.59, 2.592], [6.468, 9.555, 8.296], [10.461, 3.351, 4.388], [5.171, 1.715, 9.586], [6.432, 7.487, 10.305], [10.401, 1.018, 6.886], [7.321, 0.666, 0.986], [10.315, 0.427, 1.892], [2.906, 7.953, 4.691], [3.723, 8.122, 7.774], [9.681, 6.385, 4.575], [1.232, 2.649, 1.945], [3.68, 7.965, 1.339], [5.616, 9.543, 3.085], [0.954, 8.592, 0.927], [0.288, 7.514, 6.959], [0.463, 9.329, 4.122], [7.5, 4.021, 10.285], [7.313, 4.625, 5.43], [4.647, 5.141, 0.785]], "In": [[2.279, 10.437, 6.505], [5.076, 2.086, 2.339], [8.388, 8.662, 2.112], [8.619, 9.639, 5.404], [4.975, 5.028, 8.361], [6.033, 7.436, 5.417], [7.668, 1.995, 7.797], [2.311, 0.029, 9.831], [8.031, 6.737, 7.792], [1.708, 5.672, 2.838], [10.099, 2.364, 9.925], [9.592, 9.472, 9.667]], "O": [[2.325, 9.936, 4.353], [4.616, 0.218, 3.307], [1.884, 8.29, 6.544], [3.666, 5.075, 2.283], [5.382, 8.165, 8.776], [7.605, 8.908, 9.634], [8.979, 4.462, 0.65], [8.344, 0.804, 6.023], [8.489, 3.658, 4.124], [7.329, 8.636, 6.844], [9.534, 9.92, 3.43], [6.716, 2.965, 6.103], [8.747, 5.656, 6.058], [8.137, 2.172, 0.075], [3.321, 9.838, 8.259], [6.652, 9.76, 1.585], [6.177, 0.566, 8.385], [0.937, 10.035, 2.205], [4.854, 6.969, 0.393], [9.818, 7.783, 8.277], [3.378, 1.735, 9.466], [3.299, 1.406, 6.065], [10.014, 7.973, 0.781], [5.575, 1.242, 0.497], [6.274, 5.791, 6.773], [10.794, 5.138, 3.945], [1.279, 7.677, 3.697], [6.959, 5.818, 9.415], [2.82, 1.643, 2.233], [9.395, 0.727, 8.533], [3.389, 6.383, 8.063], [1.459, 3.199, 3.794], [7.216, 1.656, 2.676], [7.45, 7.096, 0.994], [0.625, 5.719, 6.859], [6.972, 8.852, 4.156], [6.169, 3.208, 9.041], [8.761, 6.73, 3.045], [1.156, 4.316, 1.188], [3.192, 9.722, 0.915], [4.669, 3.059, 4.123], [3.057, 6.029, 4.796], [1.216, 0.897, 7.898], [3.66, 3.851, 7.114], [3.878, 4.449, 10.112], [2.041, 7.142, 1.132], [4.29, 8.182, 3.1], [0.058, 10.415, 5.758], [9.016, 10.54, 0.775], [0.822, 9.454, 10.078], [8.833, 3.614, 8.629], [6.278, 4.308, 1.156], [10.201, 2.097, 2.742], [10.44, 2.755, 6.167], [10.028, 8.003, 5.404], [4.322, 8.396, 5.932], [6.305, 5.664, 4.157], [0.594, 1.435, 0.513], [0.877, 3.506, 8.959]], "Zn": [[7.092, 5.757, 2.364], [4.456, 4.972, 4.022], [9.41, 6.215, 0.988], [7.698, 1.869, 4.552], [4.81, 2.62, 6.091], [2.003, 4.333, 10.268], [2.855, 2.138, 4.381], [10.426, 4.243, 7.525], [2.512, 5.433, 6.588], [2.401, 2.506, 7.882], [8.545, 3.139, 2.065]]}}, "structure_relaxed_by_dft": {"cubic_cell_side_angstrom": 10.748, "positions_angstrom": {"Ga": [[2.882, 10.571, 2.569], [6.396, 9.501, 8.238], [10.412, 3.307, 4.347], [5.109, 1.7, 9.519], [6.421, 7.459, 10.274], [10.33, 1.019, 6.852], [7.267, 0.626, 0.943], [10.253, 0.418, 1.9], [2.903, 7.95, 4.668], [3.664, 8.093, 7.767], [9.681, 6.348, 4.59], [1.246, 2.65, 1.907], [3.695, 7.935, 1.344], [5.601, 9.527, 3.073], [0.984, 8.55, 0.917], [0.281, 7.506, 6.963], [0.473, 9.311, 4.099], [7.463, 3.992, 10.212], [7.276, 4.595, 5.392], [4.629, 5.087, 0.803]], "In": [[2.28, 10.414, 6.498], [5.07, 2.142, 2.289], [8.354, 8.596, 2.106], [8.566, 9.588, 5.372], [4.936, 5.028, 8.328], [5.985, 7.402, 5.377], [7.622, 1.973, 7.77], [2.247, 0.091, 9.806], [7.978, 6.685, 7.761], [1.713, 5.651, 2.831], [10.058, 2.384, 9.879], [9.538, 9.428, 9.641]], "O": [[2.35, 9.905, 4.334], [4.62, 0.263, 3.295], [1.883, 8.275, 6.544], [3.638, 4.947, 2.294], [5.346, 8.079, 8.735], [7.542, 8.905, 9.604], [8.956, 4.41, 0.629], [8.316, 0.793, 5.99], [8.436, 3.641, 4.081], [7.29, 8.581, 6.808], [9.486, 9.895, 3.41], [6.707, 2.935, 6.079], [8.716, 5.602, 6.056], [8.087, 2.137, 0.033], [3.314, 9.825, 8.271], [6.597, 9.66, 1.535], [6.105, 0.562, 8.306], [0.954, 10.008, 2.197], [4.869, 6.911, 0.434], [9.748, 7.741, 8.275], [3.317, 1.784, 9.431], [3.305, 1.403, 6.063], [9.997, 7.925, 0.799], [5.524, 1.213, 0.476], [6.223, 5.761, 6.733], [0.026, 5.096, 3.929], [1.258, 7.646, 3.687], [6.911, 5.771, 9.38], [2.849, 1.664, 2.156], [9.331, 0.724, 8.505], [3.316, 6.348, 8.058], [1.47, 3.14, 3.772], [7.184, 1.61, 2.643], [7.467, 7.018, 0.979], [0.598, 5.713, 6.786], [6.957, 8.81, 4.126], [6.117, 3.188, 8.977], [8.752, 6.684, 3.054], [1.116, 4.33, 1.169], [3.184, 9.675, 0.903], [4.696, 3.027, 4.125], [3.049, 6.024, 4.767], [1.189, 0.916, 7.882], [3.641, 3.854, 7.057], [3.86, 4.428, 10.066], [2.066, 7.084, 1.134], [4.288, 8.141, 3.117], [0.102, 10.395, 5.715], [8.972, 10.472, 0.77], [0.822, 9.401, 10.015], [8.77, 3.616, 8.577], [6.252, 4.221, 1.18], [10.151, 2.1, 2.711], [10.373, 2.755, 6.138], [9.975, 7.986, 5.41], [4.308, 8.391, 5.934], [6.275, 5.649, 4.125], [0.603, 1.417, 0.485], [0.852, 3.536, 8.9]], "Zn": [[7.096, 5.702, 2.358], [4.438, 4.928, 4.042], [9.434, 6.148, 1.013], [7.638, 1.847, 4.519], [4.817, 2.592, 6.097], [1.98, 4.366, 10.2], [2.89, 2.118, 4.36], [10.331, 4.264, 7.47], [2.479, 5.404, 6.546], [2.366, 2.535, 7.825], [8.477, 3.107, 2.041]]}}, "run_times": ["r²SCAN response to a field in our DFT code, 4 runs (100 to 102 atoms): 26 to 31 s each on one H100."]}